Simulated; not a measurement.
{"material": "Fm-3m NdTe(100) on P2₁3 PdGa(100)", "family": "joints between two conductors", "design": {"substrate": "PdGa", "film": "NdTe", "fit": 1}, "method": "One abrupt interface between two stoichiometric slabs in vacuum, at 0 K, with the film strained to the substrate. Indices are on the axes of each space group's standard setting. Each crystal was relaxed beforehand in r²SCAN+rVV10 in VASP. The learned potential PET-MAD ranked its faces and endings, and with D3 chose the arrangement, and but for magnetic metals and some other magnets set the film's thinning and inner displacements and each slab's far face, which DFT holds as they are. r²SCAN+rVV10 in our DFT code (PAW, 480 eV, dipole correction) relaxed up to 6 Å on each side of the interface, and the same atoms of each slab alone, for up to three pairs of endings. The values are those of the pair with the highest work of separation less the cost of its two cuts, which is the potential's less what the bare slabs gain in DFT.", "check_against_measurements": {"summary": "The works were compared with published values for 30 pairs. The 6 pairs of solid elements, whose values rest on estimated surface energies, were 0.27 J/m² off (root mean square), but the 24 of a metal on a carbide, nitride or boride, mostly measured as liquid drops and then raised by 28% (the median by which the solid metals' calculated surface energies exceed their liquids' measured surface tensions), were 1.3 J/m² too high on average, and their differences hardly beat predicting none (1.15 against 1.26 J/m²). The work functions of 41 faces, nearly all of elements, were 0.31 eV off, and 0.11 eV too low on average. Works between other compounds, and the distance, are unchecked. About a fifth of the library was added after this comparison: most of its magnets, ordered alloys and semimetals, every crystal of over 24 atoms, and those with Pr, Nd or a noble gas.", "properties": {"work of separation": {"bar": "missed, with an error in a change of 1.18 J/m², against a bar of 0.45 and 1.44 for predicting no change", "least_change_taken_as_resolved": "1.45 J/m²"}, "contact potential": {"bar": "missed, with an error in a change of 0.41 eV, against a bar of 0.30 and 0.82 for predicting no change", "least_change_taken_as_resolved": "0.45 eV"}}}, "warnings": ["The 4f electrons of Nd are held in the core, as for a trivalent atom, by pslibrary's PAW files with an added f projector that was set by agreement with VASP.", "Nothing tests how far the two crystals would react in time, or whether this interface could be grown. Other faces, endings or oxygen contents can give very different values."], "substrate": {"formula": "PdGa", "space_group": "P2_13", "lattice_lengths_A": [4.889, 4.889, 4.889], "face": "(100)", "cells_in_the_ending": 1, "outer_planes_before_relaxing": "PdGa, PdGa at 1.0 Å, PdGa at 2.5 Å", "on_the_relaxed_bare_face": "each element's outermost atom lies at a depth of 0.0 Å for Ga and 0.0 Å for Pd", "bare_work_function_eV": 4.55}, "film": {"formula": "NdTe", "space_group": "Fm-3m", "lattice_lengths_A": [6.339, 6.339, 6.339], "face": "(100)", "cells_in_the_ending": 1, "outer_planes_before_relaxing": "NdTe, NdTe at 3.2 Å", "on_the_relaxed_bare_face": "each element's outermost atom lies at a depth of 0.0 Å for Te and 0.7 Å for Nd", "note": "The lattice lengths are the unstrained crystal's, and the bare levels the strained film's.", "bare_work_function_eV": 3.4}, "fit": "5 cells of NdTe(100) on 4 of PdGa(100), with [031] along [010], in 95.6 Å² and 120 atoms; the film is strained by −2.4% and −2.4% in the plane and +0.6% along its normal", "values": {"work_of_separation_J_per_m2": 1.4, "shortest_distance_across_A": 2.71, "contact_potential_eV": -1.15}, "standard_errors": {}, "definitions": {"work_of_separation_J_per_m2": "The energy to part the interface into two relaxed slabs, with the film still strained.", "shortest_distance_across_A": "The shortest distance between an atom of the substrate and one of the film.", "contact_potential_eV": "The film's work function less the substrate's, on the bare faces that join."}, "search": ["the learned potential PET-MAD, with D3's dispersion, relaxed 32 placings, and has a work of separation of 1.58 J/m² for this one", "PdGa ends, before relaxing and in one cell of its face, in PdGa, PdGa at 1.0 Å, PdGa at 2.5 Å", "NdTe ends, before relaxing and in one cell of its face, in NdTe, NdTe at 3.2 Å", "the potential has no spin, and was given La in place of Nd"], "other_endings": [], "bonding": "shortest distance across 2.71 Å (Nd–Pd, the film's atom first); contacts within 1.17 times their covalent radii and 0.7 Å of both atoms' shortest: Nd–Pd 6.3 per nm² at 2.71–3.17 Å, Te–Pd 1.0 per nm² at 2.85 Å, Nd–Ga 9.4 per nm² at 2.93–3.62 Å", "structure": {"cell_A": [[9.779, 0.0, 0.0], [0.0, 9.779, 0.0], [0.0, 0.0, 38.4]], "symbols": "Pd Ga Ga Pd Pd Ga Ga Pd Pd Ga Ga Pd Pd Ga Ga Pd Pd Ga Ga Pd Pd Ga Ga Pd Pd Ga Ga Pd Pd Ga Ga Pd Pd Ga Ga Pd Pd Ga Ga Pd Pd Ga Ga Pd Pd Ga Ga Pd Pd Ga Ga Pd Pd Ga Ga Pd Pd Ga Ga Pd Pd Ga Ga Pd Pd Ga Ga Pd Pd Ga Ga Pd Pd Ga Ga Pd Pd Ga Ga Pd Nd Te Nd Te Nd Te Nd Te Nd Te Nd Te Nd Te Nd Te Nd Te Nd Te Nd Te Nd Te Nd Te Nd Te Nd Te Nd Te Nd Te Nd Te Nd Te Nd Te", "substrate_atoms": 80, "positions_from_the_learned_potential_A": [[0.78, 4.26, 7.36], [1.67, 1.85, 7.31], [3.24, 4.17, 8.0], [4.15, 1.75, 8.21], [1.73, 0.76, 9.7], [0.75, 3.23, 9.69], [4.11, 0.78, 10.57], [3.15, 3.18, 10.64], [0.7, 4.19, 12.05], [1.68, 1.68, 12.12], [3.19, 4.14, 13.0], [4.17, 1.74, 13.06], [1.72, 0.74, 14.51], [0.78, 3.19, 14.54], [4.13, 0.8, 15.5], [3.17, 3.18, 15.47], [0.72, 4.2, 16.9], [1.69, 1.66, 17.08], [3.19, 4.29, 17.75], [4.13, 1.77, 18.01], [0.78, 9.15, 7.36], [1.67, 6.74, 7.31], [3.24, 9.06, 8.0], [4.15, 6.64, 8.21], [1.73, 5.65, 9.7], [0.75, 8.12, 9.69], [4.11, 5.67, 10.57], [3.15, 8.07, 10.64], [0.7, 9.08, 12.05], [1.68, 6.57, 12.12], [3.19, 9.05, 12.98], [4.17, 6.63, 13.04], [1.73, 5.62, 14.49], [0.75, 8.09, 14.53], [4.14, 5.66, 15.42], [3.15, 8.09, 15.38], [0.7, 9.02, 16.9], [1.69, 6.61, 17.12], [3.15, 9.12, 17.69], [4.16, 6.74, 17.77], [5.67, 4.26, 7.36], [6.56, 1.85, 7.31], [8.13, 4.17, 8.0], [9.04, 1.75, 8.21], [6.62, 0.76, 9.7], [5.64, 3.23, 9.69], [9.0, 0.78, 10.57], [8.04, 3.18, 10.64], [5.59, 4.19, 12.05], [6.57, 1.68, 12.12], [8.07, 4.14, 12.99], [9.06, 1.73, 13.04], [6.6, 0.74, 14.51], [5.65, 3.22, 14.54], [9.0, 0.74, 15.42], [8.05, 3.18, 15.41], [5.65, 4.2, 16.95], [6.52, 1.73, 17.05], [8.08, 4.17, 17.88], [9.03, 1.8, 17.79], [5.67, 9.15, 7.36], [6.56, 6.74, 7.31], [8.13, 9.06, 8.0], [9.04, 6.64, 8.21], [6.62, 5.65, 9.7], [5.64, 8.12, 9.69], [9.0, 5.67, 10.57], [8.04, 8.07, 10.64], [5.59, 9.08, 12.05], [6.57, 6.57, 12.12], [8.07, 9.03, 13.01], [9.05, 6.64, 13.02], [6.61, 5.63, 14.5], [5.65, 8.1, 14.57], [9.02, 5.61, 15.35], [8.04, 8.05, 15.46], [5.62, 9.09, 16.94], [6.59, 6.64, 17.15], [8.1, 9.06, 17.87], [9.05, 6.57, 17.8], [2.33, 6.16, 30.55], [3.31, 9.09, 31.09], [3.31, 9.08, 27.69], [2.33, 6.15, 27.45], [2.34, 6.14, 24.31], [3.32, 9.09, 24.17], [3.36, 9.06, 20.65], [2.38, 6.05, 21.11], [4.29, 2.25, 30.55], [5.26, 5.18, 31.09], [5.27, 5.17, 27.69], [4.29, 2.24, 27.45], [4.29, 2.25, 24.26], [5.27, 5.17, 24.29], [5.33, 5.21, 19.93], [4.22, 2.32, 20.95], [8.2, 4.2, 30.55], [9.18, 7.13, 31.09], [9.18, 7.13, 27.69], [8.2, 4.19, 27.45], [8.2, 4.19, 24.33], [9.19, 7.13, 24.19], [9.24, 7.17, 20.43], [8.17, 4.2, 21.17], [0.38, 0.29, 30.55], [1.35, 3.22, 31.09], [1.36, 3.22, 27.69], [0.38, 0.28, 27.45], [0.37, 0.29, 24.32], [1.36, 3.22, 24.31], [1.21, 3.24, 19.87], [0.38, 0.37, 21.13], [6.24, 8.11, 30.55], [7.22, 1.27, 31.09], [7.22, 1.26, 27.69], [6.24, 8.11, 27.45], [6.25, 8.1, 24.33], [7.22, 1.26, 24.24], [7.18, 1.28, 20.13], [6.3, 8.09, 21.14]], "relaxed_positions_A": [[0.78, 4.26, 7.36], [1.67, 1.85, 7.31], [3.24, 4.17, 8.0], [4.15, 1.75, 8.21], [1.73, 0.76, 9.7], [0.75, 3.23, 9.69], [4.11, 0.78, 10.57], [3.15, 3.18, 10.64], [0.7, 4.19, 12.05], [1.68, 1.68, 12.12], [3.2, 4.13, 13.01], [4.18, 1.75, 13.09], [1.75, 0.71, 14.5], [0.79, 3.19, 14.57], [4.15, 0.79, 15.49], [3.17, 3.15, 15.54], [0.72, 4.24, 16.93], [1.69, 1.67, 17.1], [3.22, 4.34, 17.79], [4.13, 1.81, 18.1], [0.78, 9.15, 7.36], [1.67, 6.74, 7.31], [3.24, 9.06, 8.0], [4.15, 6.64, 8.21], [1.73, 5.65, 9.7], [0.75, 8.12, 9.69], [4.11, 5.67, 10.57], [3.15, 8.07, 10.64], [0.7, 9.08, 12.05], [1.68, 6.57, 12.12], [3.2, 9.05, 12.98], [4.19, 6.64, 13.06], [1.76, 5.6, 14.5], [0.75, 8.08, 14.54], [4.16, 5.65, 15.43], [3.14, 8.06, 15.4], [0.72, 9.06, 16.9], [1.71, 6.63, 17.16], [3.2, 9.17, 17.69], [4.18, 6.8, 17.79], [5.67, 4.26, 7.36], [6.56, 1.85, 7.31], [8.13, 4.17, 8.0], [9.04, 1.75, 8.21], [6.62, 0.76, 9.7], [5.64, 3.23, 9.69], [9.0, 0.78, 10.57], [8.04, 3.18, 10.64], [5.59, 4.19, 12.05], [6.57, 1.68, 12.12], [8.08, 4.14, 12.99], [9.08, 1.75, 13.07], [6.63, 0.74, 14.51], [5.64, 3.24, 14.58], [9.01, 0.74, 15.44], [8.03, 3.19, 15.45], [5.67, 4.25, 17.0], [6.49, 1.77, 17.05], [8.1, 4.25, 17.9], [9.03, 1.86, 17.8], [5.67, 9.15, 7.36], [6.56, 6.74, 7.31], [8.13, 9.06, 8.0], [9.04, 6.64, 8.21], [6.62, 5.65, 9.7], [5.64, 8.12, 9.69], [9.0, 5.67, 10.57], [8.04, 8.07, 10.64], [5.59, 9.08, 12.05], [6.57, 6.57, 12.12], [8.08, 9.04, 13.01], [9.06, 6.65, 13.03], [6.63, 5.62, 14.5], [5.65, 8.11, 14.6], [9.04, 5.62, 15.34], [8.04, 8.04, 15.49], [5.65, 9.14, 16.95], [6.6, 6.67, 17.2], [8.15, 9.08, 17.92], [9.09, 6.62, 17.79], [2.29, 6.15, 30.39], [3.27, 9.09, 30.93], [3.27, 9.08, 27.53], [2.29, 6.15, 27.28], [2.3, 6.13, 24.19], [3.27, 9.08, 24.12], [3.28, 9.07, 20.62], [2.28, 6.06, 21.06], [4.25, 2.24, 30.39], [5.22, 5.17, 30.93], [5.23, 5.17, 27.53], [4.25, 2.24, 27.28], [4.25, 2.23, 24.14], [5.23, 5.16, 24.17], [5.22, 5.2, 20.0], [4.19, 2.29, 20.91], [8.16, 4.2, 30.39], [9.14, 7.13, 30.93], [9.14, 7.12, 27.53], [8.16, 4.19, 27.28], [8.17, 4.18, 24.21], [9.15, 7.12, 24.13], [9.15, 7.18, 20.44], [8.11, 4.17, 21.08], [0.34, 0.29, 30.39], [1.31, 3.22, 30.93], [1.32, 3.21, 27.53], [0.34, 0.28, 27.28], [0.33, 0.29, 24.19], [1.32, 3.21, 24.2], [1.21, 3.24, 19.84], [0.33, 0.37, 21.06], [6.2, 8.11, 30.39], [7.18, 1.26, 30.93], [7.18, 1.26, 27.53], [6.2, 8.1, 27.28], [6.21, 8.1, 24.2], [7.18, 1.26, 24.16], [7.13, 1.24, 20.07], [6.21, 8.09, 21.08]], "largest_force_eV_per_A": 0.026}, "run_times": ["structure search with the learned potential PET-MAD and D3 (120 atoms): 154 s on 16 vCPUs (AMD EPYC).", "r²SCAN+rVV10 relaxation of a slab in our DFT code, 3 runs (40 to 120 atoms): 111 to 385 s each on 16 vCPUs (Intel Xeon).", "r²SCAN+rVV10 single point of a slab in our DFT code, 3 runs (40 to 120 atoms): 62 to 515 s each on 16 vCPUs (Intel Xeon)."]}